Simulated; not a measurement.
{"formula": "Sr3US6", "space_group": "R-3c", "property": "band gap", "method": {"name": "HSE06, without phonons or spin–orbit coupling, but for the values that name the coupling", "program": "dft", "known_error": "In our three tests on gaps that end in an empty f level, HSE06 without spin–orbit coupling lay 0 to 1.1 eV above the measured optical gap."}, "notes": ["The change that spin–orbit coupling makes to the gap is from HSE06 made self-consistent with it.", "Coordinates of k are in the reciprocal axes of the conventional cell."], "values": {"band_gap_eV": 2.12, "gap_type": "indirect", "valence_top_at": "zone-boundary point k = (0.5, 0.5, 0)", "conduction_bottom_at": "Γ", "least_direct_gap_eV": 2.17, "least_direct_gap_at": "zone-boundary point k = (0.5, 0.5, 0)", "band_gap_with_spin_orbit_eV": 1.91, "gap_type_with_spin_orbit": "direct, or nearly so", "least_direct_gap_with_spin_orbit_eV": 1.91}, "structure": {"cell": {"a": 11.618, "c": 13.832}, "sites": [["Sr", "18e", 0.3712, 0, 0.25], ["U", "6b", 0, 0, 0], ["S", "36f", 0.0297, 0.1929, 0.3954]], "relaxed_in": "r²SCAN+rVV10", "starting_structure": "a calculated one from the Alexandria database"}, "ground_state": {"method": "r²SCAN+rVV10", "program": "dft", "energy_above_hull_meV_per_atom": 44, "band_gap_eV": 1.0, "band_gap_with_spin_orbit_eV": 0.88, "magnetic_order": "none"}, "run_times": {"this_property": ["HSE06 single point, 2 runs (20 atoms): 48 s (2×2×2 k-mesh) and 1.7 min (32 k-points) on 16 vCPUs (AMD EPYC).", "HSE06+SOC single point (20 atoms, 2×2×2 k-mesh): 4.5 min on 16 vCPUs (AMD EPYC).", "Together these used 1.9 vCPU-hours."]}}